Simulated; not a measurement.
{"formula": "Na14Cd2O9", "space_group": "P-3", "property": "point defect", "of": {"defect": "O vacancy", "site": ["O", "1a", 0, 0, 0]}, "method": {"name": "r²SCAN supercell at one k-point, searched from several starting structures in PBEsol, corrected for its size, and set against HSE06's band edges", "program": "VASP 6.6.1, with our DFT code for the band edges and the permittivity, and pydefect 0.10.1 for the correction", "known_error": "Seven anion vacancies' levels were 0.6 eV from measured ones on average; formation energies were 0.5 eV off for Schottky and Frenkel pairs, nearly all in halides, and a like calculation of neutral oxygen vacancies was 0.8 eV off."}, "notes": ["The remaining notes are on the crystal's structure and ground state.", "The gap of an oxide of Zn, Cd, In or tetravalent Sn in r²SCAN is often half the real one."], "caution": "Some of these results are doubtful; see the notes after them.", "structure": {"cell": {"a": 6.728, "c": 9.374}, "sites": [["Na", "2c", 0, 0, 0.2539], ["Na", "6g", 0.0411, 0.3583, 0.0922], ["Na", "6g", 0.0609, 0.6867, 0.4094], ["Cd", "2d", "1/3", "2/3", 0.7403], ["O", "1a", 0, 0, 0], ["O", "2d", "1/3", "2/3", 0.9753], ["O", "6g", 0.0388, 0.6947, 0.6598]], "relaxed_in": "r²SCAN", "starting_structure": "a calculated one from the Materials Project"}, "values": {"host_band_gap_eV": 2.89, "stable_charges": [2, 1, 0], "further_charges_may_be_stable": true, "transition_levels": [{"charges": "+2/+1", "above_valence_band_eV": 1.5, "below_conduction_band_eV": 1.39}, {"charges": "+1/0", "above_valence_band_eV": 2.5, "below_conduction_band_eV": 0.38}], "formation_energy_with_fermi_level_at_valence_band_top_eV": {"+2": -2.11, "+1": -0.61, "0": 1.9}, "formation_energy_with_fermi_level_in_mid_gap_eV": 0.78, "growth_for_these_energies": {"favours_the_defect": "most", "chemical_potentials_from_elements_at_0_K_eV": {"O": -2.86}, "in_equilibrium_with": ["elemental Cd", "solid Na₂O from the Materials Project", "solid Na₆CdO₄ from Alexandria"]}, "opposite_growth": {"chemical_potentials_from_elements_at_0_K_eV": {"O": -1.1}, "in_equilibrium_with": ["O₂ gas at 1000 K and 1 bar"], "adds_to_formation_energy_eV": 1.76}, "unpaired_electrons": {"+2": 0, "+1": 1, "0": 0}, "capture_of_a_carrier": {"charge_before": 1, "captures": "hole", "zero_phonon_line_eV": 1.5, "relaxation_energy_eV": 0.75, "mean_phonon_energy_meV": 35, "huang_rhys_factor": 21.5, "classical_barrier_to_nonradiative_capture_eV": 0.18, "emission_peak_if_radiative_eV": 0.74, "emission_width_at_300_K_eV": 0.5}}, "ground_state": {"method": "r²SCAN", "program": "our DFT code", "energy_above_hull_meV_per_atom": 2, "magnetic_order": "none"}, "notes_on_the_results": {"notes": ["Charges from +2 to 0 were calculated, in a supercell of 75 atoms whose images lie 11.5 Å apart. There, at one mean-value k-point, away from Γ, VASP relaxed eight defect structures with PBEsol, and then, with r²SCAN, the best at each charge that the defect held. A relaxation stops, often at its first step in the second functional, once it is predicted to gain under 4 meV more in the first or 8 meV in the second, and that gain is counted. One that runs out of steps may have up to 50 meV left. The size correction (after Kumagai and Oba) uses a static permittivity of 6.6 to 7.7 by axis. Of three sites it is on the one that is lowest at a charge of +2, by 0.24 and 0.48 eV in PBEsol. Its other charges were started only there, and on another site its levels may differ.", "Aligned by the mean electrostatic potential, HSE06's valence-band top lies 0.69 eV below r²SCAN's, and its conduction-band bottom 0.19 eV above r²SCAN's, whose gap is 2.00 eV with the supercell's settings. Unless it is said below, a deep level stays put while those edges move, so its depth changes by that edge's shift.", "At a charge of +2, its 8 nearest Na (at first 2.38 to 2.44 Å away) move about 0.45 Å outwards. At a charge of +1, with one unpaired electron, its 8 nearest Na (at first 2.38 to 2.44 Å away) move about 0.25 Å outwards. At a charge of 0, its 8 nearest Na (at first 2.38 to 2.44 Å away) move about 0.2 Å outwards.", "These energies put the crystal 2 meV per atom above its competing phases of other formulas, which is within the functional's error, so it is taken as level with them, which narrows the chemical potentials' range or fixes them.", "At a charge of +1 the defect can capture a hole from the valence-band top, which frees 1.50 eV. The atoms then move, by 2.6 amu^½ Å in mass-weighted distance, and give 0.75 eV to phonons, so the emission peaks at 0.74 eV. Of that relaxation, 0.33 eV is the correction for the cell's size, mostly for the ions' polarisation beyond it. The motion and its forces are only those within the cell. By the forces that set off that motion, the phonons' mean energy is 35 meV, and so the Huang–Rhys factor is 22. That makes the band 0.38 eV wide at half its height in the cold, and 0.50 eV at 300 K. The two states' parabolas cross 0.18 eV up, which is the classical barrier to capture without light. Any error in HSE06's gap passes into these energies. Stiff modes rule the phonons' mean energy, so the Huang–Rhys factor is a lower bound. The hole is taken from its band's edge, though by this method it first traps itself in this crystal, by 0.66 eV, which would lower the zero-phonon line by as much. In our tests in GaN, this method's emission peaks were 0.15 to 0.9 eV too low.", "No run was made at a negative charge, since the search stops where PBEsol shows no level of the defect's own for more electrons, so such a state isn't ruled out.", "O₂ is taken as no richer than at 1000 K and 1 bar, and all else is at 0 K. With the Fermi level less than 1.05 eV above the valence-band top its energy is below zero, so it would form until it had pushed the Fermi level back.", "HSE06 often makes so wide a gap too narrow, by a few tenths of an eV or, in the widest, by over 2 eV, so levels may lie further from one edge or both than is given, and one just inside the true gap may be missed. The edges' error also passes into the formation energies of charged states, and of those with a shallow or localised carrier."]}, "run_times": {"this_property": ["Our DFT code, r²SCAN single point (25 atoms, 24 k-points): 13 s on 4 vCPUs (AMD EPYC).", "Our DFT code, HSE06 single point (25 atoms, 24 k-points): 55 s on 16 vCPUs (AMD EPYC).", "Our DFT code, r²SCAN single point with band energies (25 atoms, 48 k-points, bands at 4 k-points): 16 s on 4 vCPUs (AMD EPYC).", "Our DFT code, r²SCAN DFPT Γ-point phonons, permittivity and Born charges with their ground state (25 atoms, 48 k-points, further k-points of its own for the field's response): 73 s on 16 vCPUs (AMD EPYC).", "pydefect, finite-size charge corrections, 10 runs: 2 s each on 4 vCPUs (AMD EPYC), summing to 20 s.", "Its runs, timed or not, include those on the perfect crystal, and any on an element, but not those behind its hull of competing phases."]}}